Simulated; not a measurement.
{"conductor": "Rh (fcc)", "grain_boundary": "asymmetric 52.2° boundary (3 -4 0)/(2 -11 10) (Σ75)", "guest": "O", "series": ["One O atom in each repeat of the asymmetric 52.2° boundary (3 -4 0)/(2 -11 10) (Σ75) of Rh (fcc)"], "method_of_the_energies": "Plane-wave PAW DFT in our DFT code, at 0 K, without vibrations or spin–orbit coupling. The periodic cell has 236 atoms, and two boundaries about 15 Å apart, which an inversion makes alike. r²SCAN relaxed its atoms (to 0.015 eV/Å, on a coarser mesh, and without the program's test for saddles) and its third vector. The energies are single points on a mesh of 20 k-points in the whole zone, in a single layer along the normal, with a Gaussian smearing of 0.15 eV extrapolated to none, and with the search for lower electronic states on. Those in PBEsol and RPBE are on r²SCAN's structures, scaled evenly to each method's own bulk volume. The plane waves fade out smoothly around 540 eV in r²SCAN, 510 eV in PBEsol and 510 eV in RPBE. The segregation energy is the cost of moving the guest to the boundary from the perfect crystal, so a negative one favours the boundary. In the perfect crystal the guest has the lowest of 3 forms that r²SCAN relaxed, in holes that a learned potential proposed or in an atom's place. That cell is fixed, and has 144 sites and 72 k-points. Any of the host's atoms that are gained or lost count at the bulk's energy. The clean boundary has the same cutoffs and k-points.", "method_of_the_resistance": "Landauer transmission at zero bias between two semi-infinite perfect crystals, from plane-wave PAW DFT in our DFT code, in r²SCAN, PBEsol and LAK (the meta-GGA of Lebeda, Aschebrock and Kümmel), all on one structure. The junction's potential comes from a slab of 353 atoms, with about 15 Å or more of each crystal, k-points that span 38 Å or more, a Gaussian smearing of 0.1 eV and no search for lower electronic states. Each crystal's potential comes from a bulk run of its own. The plane waves fade out smoothly around 540 eV in r²SCAN, 510 eV in PBEsol and 570 eV in LAK. The conductance per area, G, is averaged over the electrons' energies at 300 K, with the atoms at rest, and is summed over 52 inequivalent k-points in r²SCAN, on a fixed mesh of 10×10. With G₁ and G₂ the perfect crystals' ballistic conductances, the specific resistance is 1/G − (1/G₁ + 1/G₂)/2, a formula that takes the arriving electrons' directions to be randomised. 1 fΩ m² is 10⁻¹⁵ Ω m². The junction is one boundary of the periodic cell, cut midway to the next on each side, and not relaxed again. The program's second, refined self-consistent run was left out.", "structure_found_by": "The clean boundary is the lowest that r²SCAN relaxed after a search on learned potentials. The learned potential PET-MAD relaxed one O atom in each of 190 of the boundary's holes, which gave 164 unlike sites that lie within 4 Å of its plane and beside a disturbed atom. This series takes that potential's three lowest, and others spread evenly over its ranks. This one was number 3 from the lowest, and r²SCAN relaxed it, with no annealing. The guests repeat with the cell.", "tests": "For three lone O and C atoms at such boundaries in Ru and Cu, finer meshes at the boundary changed the segregation energy by at most 0.025 eV (2.5%). A finer sum over k-points, with 15 Å of each crystal in place of 11, changed the added resistance by at most 3% of itself. Thicker grains weren't tested with a guest. Without one, grains about 1.7 times as thick changed the resistance by 7% in MoSi2, by 4% in Cu and by under 2% in seven other conductors. On 15 ordered grain boundaries in 11 conductors, 25 Å of each crystal in the slab changed the resistance by at most 0.5%. As a second code, SIESTA with TBtrans repeated 21 of our smaller general boundaries and faults in PBEsol, on the same structures and by the same formula. Of those, 9 had guests, and all were drawn at random. Our DFT code's whole resistance differed from SIESTA's by a median 0.9%, and by at most 19%.", "lab_check": "We found no usable measurement of what a known amount of an impurity adds to a boundary's resistance. On elemental metals' clean boundaries this method missed its lab check, as in earlier studies, since real polycrystals resisted up to several times as much. These energies haven't been compared with measurements.", "geometry": {"chosen": "At random, from the boundaries with unlike planes on the two sides that fit a small periodic cell, are turned by over 15° and lie over 10° from a symmetric one, leaving out those near Σ3 to Σ11. It stands for a general boundary, but isn't a draw from a real film's.", "lower grain": {"plane": "(3 -4 0)", "along_x": "[4 3 1]"}, "upper grain": {"plane": "(2 -11 10)", "along_x": "[5 0 -1]"}, "disorientation_deg": 52.2, "that_smallest_equivalent_rotation's_axis_from_the_boundary's_normal_deg": 90, "sigma": 75, "largest_strain_of_either_grain_in_the_plane_percent": 0.0, "r²SCAN_lattice_constants_A": [3.801, 3.801, 3.801]}, "guests_per_nm2": 0.92, "segregation_energy_eV": {"r²SCAN": -1.5, "PBEsol": -1.74, "RPBE": -1.43}, "resistance": {"r²SCAN": {"specific_resistance_fOhm_m2": 0.416, "conductance_per_fOhm_m2": 1.183, "perfect_crystal's_ballistic_conductance_per_fOhm_m2": {"lower grain": 2.34, "upper grain": 2.32}, "percent_of_channels_reflected": {"lower grain": 49.5, "upper grain": 48.9}, "percent_that_must_reflect_for_want_of_a_channel_at_the_same_wavevector_of_this_cell": {"lower grain": 3.0, "upper grain": 2.0}, "change_in_the_resistance_on_every_other_k_point_percent": 0.4}, "PBEsol": {"specific_resistance_fOhm_m2": 0.421, "conductance_per_fOhm_m2": 1.172, "perfect_crystal's_ballistic_conductance_per_fOhm_m2": {"lower grain": 2.33, "upper grain": 2.3}, "percent_of_channels_reflected": {"lower grain": 49.6, "upper grain": 49.1}, "percent_that_must_reflect_for_want_of_a_channel_at_the_same_wavevector_of_this_cell": {"lower grain": 3.0, "upper grain": 2.0}, "change_in_the_resistance_on_every_other_k_point_percent": 0.3}, "LAK": {"specific_resistance_fOhm_m2": 0.409, "conductance_per_fOhm_m2": 1.196, "perfect_crystal's_ballistic_conductance_per_fOhm_m2": {"lower grain": 2.35, "upper grain": 2.33}, "percent_of_channels_reflected": {"lower grain": 49.1, "upper grain": 48.7}, "percent_that_must_reflect_for_want_of_a_channel_at_the_same_wavevector_of_this_cell": {"lower grain": 3.0, "upper grain": 2.0}, "change_in_the_resistance_on_every_other_k_point_percent": 0.3}}, "its_range_across_methods_as_percent_of_their_mean": 3.0, "resistivity_that_one_such_boundary_across_a_line_every_10_nm_would_add_uOhm_cm": {"r²SCAN": 4.16, "PBEsol": 4.21, "LAK": 4.09}, "the_clean_boundary": {"r²SCAN_energy_J_m2": 1.53, "specific_resistance_fOhm_m2": {"r²SCAN": 0.414, "PBEsol": 0.423, "LAK": 0.403}}, "added_resistance": {"fOhm_m2": {"r²SCAN": 0.002, "PBEsol": -0.002, "LAK": 0.006}, "as_percent_of_the_clean": {"r²SCAN": 0.5, "PBEsol": -0.5, "LAK": 1.6}, "agreement": "It's within our margin of 1.5% in some of the methods.", "fOhm_m2_on_every_other_k_point": {"r²SCAN": 0.002, "PBEsol": -0.003, "LAK": 0.007}}, "the_boundary": {"about": "In r²SCAN, against the perfect crystal with as many atoms. An atom is disturbed if its dozen or so nearest neighbours lie, as a root mean square, over 0.27 Å from their places on either side. Those counts, the distances and the holes are of the host's atoms alone. A guest's neighbours reach to 1.25 times its shortest bond to another element, allowing for the atoms' sizes.", "guests": [{"height_over_the_boundary's_plane_A": -2.2, "neighbours_A": [["Rh", 2.0], ["Rh", 2.02], ["Rh", 2.03], ["Rh", 2.22]], "Voronoi_volume_A3": 11.1, "Bader_charge_e": -0.87}], "the_guest_in_the_bulk": {"sort": "an added atom", "neighbours_A": [["Rh", 1.91], ["Rh", 1.91], ["Rh", 1.91], ["Rh", 1.91]], "Voronoi_volume_A3": 10.2, "Bader_charge_e": -0.87}, "farthest_that_a_host_atom_moved_A": 0.29, "with_the_guests": {"repeat's_area_A2": 108.3, "excess_volume_A3_per_A2": 0.33, "disturbed_atoms_per_nm2": 36.0, "thickness_of_their_layer_A": 7.6, "change_in_pairs_within_3.24_A_per_nm2": {"Rh–Rh": -23.1}, "shortest_distances_A": {"Rh–Rh": {"here": 2.46, "in_the_bulk": 2.69}}, "roomiest_hole's_distance_to_its_atoms_A": {"here": 2.15, "in_the_bulk": 1.9}}, "clean": {"repeat's_area_A2": 108.3, "excess_volume_A3_per_A2": 0.29, "disturbed_atoms_per_nm2": 36.0, "thickness_of_their_layer_A": 7.5, "change_in_pairs_within_3.24_A_per_nm2": {"Rh–Rh": -22.2}, "shortest_distances_A": {"Rh–Rh": {"here": 2.46, "in_the_bulk": 2.69}}, "roomiest_hole's_distance_to_its_atoms_A": {"here": 2.19, "in_the_bulk": 1.9}}}, "structure": {"repeat_in_the_plane_A": [[9.6897, 0.0, 0.0], [2.2361, 11.1804, 0.0]], "lower_crystal": {"fills_the_heights_below_A": 0.0, "vectors_A": [[0.7454, 3.7268, 0.0], [-8.9443, 3.7268, 0.0], [-2.6088, 0.5218, 0.3801]], "atoms_A": [["Rh", 6.895, 3.466, -0.19]]}, "atoms_between_A": [["Rh", 5.025, 7.713, 0.186], ["Rh", 3.543, 0.267, 0.197], ["Rh", 4.29, 3.982, 0.196], ["Rh", 2.424, 8.235, 0.565], ["Rh", 1.679, 4.504, 0.574], ["Rh", 0.937, 0.787, 0.575], ["Rh", 8.01, 1.3, 0.94], ["Rh", 9.502, 8.756, 0.946], ["Rh", 8.763, 5.031, 0.954], ["Rh", 5.409, 1.827, 1.329], ["Rh", 6.149, 5.558, 1.336], ["Rh", 6.889, 9.272, 1.339], ["Rh", 3.537, 6.07, 1.703], ["Rh", 4.286, 9.805, 1.715], ["Rh", 2.803, 2.349, 1.727], ["Rh", 11.363, 10.318, 2.085], ["Rh", 10.626, 6.596, 2.089], ["Rh", 9.873, 2.867, 2.091], ["Rh", 8.748, 10.838, 2.451], ["Rh", 8.007, 7.109, 2.455], ["Rh", 7.272, 3.398, 2.472], ["Rh", 3.914, 0.191, 2.839], ["Rh", 4.66, 3.919, 2.846], ["Rh", 5.391, 7.633, 2.853], ["Rh", 1.3, 0.71, 3.222], ["Rh", 2.796, 8.169, 3.226], ["Rh", 2.039, 4.426, 3.237], ["Rh", 8.371, 1.226, 3.578], ["Rh", 9.862, 8.661, 3.586], ["Rh", 9.128, 4.969, 3.613], ["Rh", 7.236, 9.206, 3.994], ["Rh", 6.527, 5.496, 3.998], ["Rh", 5.807, 1.767, 4.01], ["Rh", 4.657, 9.749, 4.355], ["Rh", 3.174, 2.34, 4.357], ["Rh", 3.901, 5.98, 4.376], ["Rh", 1.315, 6.511, 4.731], ["Rh", 2.072, 10.236, 4.756], ["Rh", 10.213, 2.802, 4.762], ["Rh", 9.106, 10.727, 5.066], ["Rh", 8.371, 7.051, 5.12], ["Rh", 7.64, 3.352, 5.178], ["Rh", 5.08, 3.867, 5.488], ["Rh", 4.365, 0.119, 5.528], ["Rh", 5.758, 7.55, 5.539], ["Rh", 3.195, 8.089, 5.862], ["Rh", 2.357, 4.335, 5.981], ["Rh", 1.598, 0.667, 6.004], ["Rh", 8.713, 1.045, 6.15], ["Rh", 10.284, 8.572, 6.216], ["O", 3.3, 1.686, 6.261], ["Rh", 9.476, 4.919, 6.293], ["Rh", 6.858, 5.48, 6.675], ["Rh", 7.626, 9.107, 6.682], ["Rh", 6.259, 1.786, 6.79], ["Rh", 5.108, 9.632, 6.952], ["Rh", 4.26, 5.823, 7.075], ["Rh", 1.725, 6.474, 7.375], ["Rh", 10.163, 2.712, 7.394], ["Rh", 2.497, 10.24, 7.548], ["Rh", 9.523, 10.516, 7.624], ["Rh", 8.822, 6.955, 7.709], ["Rh", 4.042, 3.159, 7.751], ["Rh", 4.462, 0.331, 8.123], ["Rh", 7.826, 3.861, 8.29], ["Rh", 3.704, 7.947, 8.399], ["Rh", 6.269, 7.535, 8.405], ["Rh", 8.204, 1.384, 8.63], ["Rh", 10.762, 8.493, 8.82], ["Rh", 1.827, 4.442, 8.848], ["Rh", 2.174, 1.757, 9.021], ["Rh", 5.518, 5.009, 9.213], ["Rh", 4.642, 10.321, 9.292], ["Rh", 5.871, 2.337, 9.449], ["Rh", 8.519, 8.317, 9.808], ["Rh", 8.437, 10.919, 9.824], ["Rh", 9.207, 5.574, 9.841], ["Rh", 9.671, 2.96, 10.013], ["Rh", 0.249, 0.255, 10.148], ["Rh", 3.287, 6.175, 10.304], ["Rh", 3.666, 3.494, 10.433], ["Rh", 2.878, 8.867, 10.542], ["Rh", 3.993, 0.808, 10.692], ["Rh", 6.485, 9.327, 10.811], ["Rh", 6.891, 6.675, 10.851], ["Rh", 7.345, 4.034, 10.947], ["Rh", 7.746, 1.372, 11.201], ["Rh", 10.291, 9.869, 11.29], ["Rh", 10.652, 7.262, 11.329], ["Rh", 1.408, 4.63, 11.47], ["Rh", 1.782, 1.914, 11.668], ["Rh", 4.357, 10.46, 11.913], ["Rh", 5.088, 5.133, 11.955], ["Rh", 4.715, 7.782, 11.967], ["Rh", 5.481, 2.476, 12.138], ["Rh", 8.093, 10.977, 12.374], ["Rh", 8.423, 8.323, 12.454], ["Rh", 8.818, 5.682, 12.487], ["Rh", 9.211, 3.028, 12.649], ["Rh", 9.557, 0.35, 12.831], ["Rh", 2.843, 6.237, 13.008], ["Rh", 2.491, 8.882, 13.055], ["Rh", 3.232, 3.564, 13.131], ["Rh", 3.622, 0.914, 13.351], ["Rh", 6.224, 9.426, 13.492], ["Rh", 6.59, 6.766, 13.556], ["Rh", 6.952, 4.119, 13.642], ["Rh", 7.332, 1.452, 13.828], ["Rh", 9.938, 9.961, 13.989], ["Rh", 10.306, 7.317, 14.072], ["Rh", 0.988, 4.663, 14.154], ["Rh", 1.371, 1.996, 14.302], ["Rh", 3.984, 10.525, 14.524], ["Rh", 4.724, 5.205, 14.625], ["Rh", 4.362, 7.86, 14.628], ["Rh", 5.109, 2.558, 14.818], ["Rh", 7.712, 11.074, 15.01], ["Rh", 8.076, 8.413, 15.116]], "upper_crystal": {"fills_the_heights_above_A": 15.15, "vectors_A": [[9.6897, 0.0, 0.0], [2.2361, 11.1804, 0.0], [0.3727, -2.6585, 0.1267]], "atoms_A": [["Rh", 8.455, 5.753, 15.213]]}}, "run_times": ["relaxations of the guest in the boundary's holes, on the learned potential PET-MAD (236 atoms): 959 s on 32 vCPUs (AMD EPYC).", "r²SCAN relaxation of the boundary with its guest, in our DFT code (236 atoms): 523 s on 32 vCPUs (AMD EPYC 9755).", "r²SCAN single points of the grains' perfect crystals, in our DFT code, 2 runs (1 atoms): 9 to 11 s each on one H200.", "r²SCAN relaxation of the clean boundary, in our DFT code (234 atoms): 13 s on one H200.", "relaxations of the guest in the perfect crystal's holes, on the learned potential PET-MAD (145 atoms): 76 s on 32 vCPUs (AMD EPYC).", "r²SCAN relaxation of the guest in the perfect crystal, in our DFT code, 3 runs (144 to 145 atoms): 12 to 27 s each on one H200.", "r²SCAN single point of the perfect supercell, in our DFT code, 2 runs (144 atoms): 12 to 71 s each on one H200.", "r²SCAN single point of the guest in the perfect crystal, in our DFT code (145 atoms): 108 s on one H200.", "PBEsol relaxation of the bulk, in our DFT code (1 atoms): 6 s on 16 vCPUs (AMD EPYC).", "PBEsol single point of the guest in the perfect crystal, in our DFT code (145 atoms): 65 s on one H200.", "PBEsol single point of the perfect supercell, in our DFT code (144 atoms): 40 s on one H200.", "RPBE relaxation of the bulk, in our DFT code (1 atoms): 6 s on 16 vCPUs (AMD EPYC).", "RPBE single point of the guest in the perfect crystal, in our DFT code (145 atoms): 72 s on one H200.", "RPBE single point of the perfect supercell, in our DFT code (144 atoms): 49 s on one H200.", "r²SCAN single point of the bicrystal with its guests, in our DFT code (236 atoms): 95 s on one H100.", "PBEsol single point of the bicrystal with its guests, in our DFT code (236 atoms): 55 s on one H100.", "PBEsol single points of the grains' perfect crystals, in our DFT code (1 atoms): 9 s on one H200.", "RPBE single point of the bicrystal with its guests, in our DFT code (236 atoms): 64 s on one H100.", "RPBE single points of the grains' perfect crystals, in our DFT code (1 atoms): 26 s on one H200.", "r²SCAN single point of the bicrystal, in our DFT code (234 atoms): 86 s on one H200.", "PBEsol single point of the bicrystal, in our DFT code (234 atoms): 45 s on one H200.", "RPBE single point of the bicrystal, in our DFT code (234 atoms): 47 s on one H200.", "r²SCAN transmission in our DFT code (353 atoms): 370 s on one H100.", "PBEsol transmission in our DFT code (353 atoms): 325 s on one H100.", "LAK transmission in our DFT code (353 atoms): 402 s on one H100.", "r²SCAN transmission in our DFT code (352 atoms): 348 s on one H200.", "PBEsol transmission in our DFT code (352 atoms): 301 s on one H200.", "LAK transmission in our DFT code (352 atoms): 393 s on one H200.", "r²SCAN relaxation of the boundary with its guests taken out again, in our DFT code (234 atoms): 25 s on one H100."]}